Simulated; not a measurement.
{"material": "amorphous Al₃O₃N", "defect": "O vacancy", "method": "These results are calculated by density functional theory, in the hybrid HSE06 unless a key names another functional. The film is modelled by 6 periodic cells, with no surface, which were chosen from 12 for a low energy and a wide gap. First the learned potential PET-MAD-S 1.6 quenched them from the melt at about 60 K/ps, with springs to keep hot anions from pairing. r²SCAN then aged each by keeping whichever of over 100 local disturbances lowered it, and r²SCAN+rVV10 relaxed it to zero stress. Plain r²SCAN then relaxed its atoms once more. Each site is a random O atom of a cell. The film only relaxes about the defect, and isn't melted or annealed with it. The search can move the defect by a bond or more, and to another place at each charge. Our plane-wave PAW DFT code relaxed each charge at fixed volume and spin, first in r²SCAN (500 eV) from distorted starts and from the neighbouring charges' structures, and then in HSE06 (450 eV) from the best of those, at the k-point (¼, ¼, ¼), with Γ too for the band edges. Spin–orbit coupling and zero-point motion are left out. Charged cells have Kumagai and Oba's correction, and vertical levels that of Gake et al., both in our own code, with the film's dielectric constants from perturbation theory in r²SCAN, at Γ in one to three of its cells.", "known_error": "In our tests, mostly on vacancies, H and main-group guests in oxides and nitrides, a site's thermodynamic level in HSE06 moved by 0.05 eV in VASP at the same structures (root mean square), by 0.2 in a cell four times as large, and by 0.2 with 60% more starts, which moved a mean of six sites by 0.1. Most hardly moved, and a few by 1 eV or more. Those starts moved HSE06's vertical levels by 0.4 eV, and formation energies in both HSE06 and r²SCAN by 0.2, apart from two sites in Si₃N₄. Where we compared them, HSE06's gaps of such cells lay from about 1.5 eV under measured ones (SiO₂ and AlN) to about 1 over (Nb₂O₅), so whether a level near an edge is in a real film's gap isn't settled.", "check_against_measurements": "We found no measured level of an identified defect in an amorphous nitride. In HSE06, eleven vertical levels in amorphous oxides were 0.9 eV from measured absorption, photoemission and detrapping energies (root mean square), which misses our bar of 0.6, though an absorption also has the attraction that these leave out. The error in a change was 1.2 eV, against 2.1 for predicting none. HSE06's thermodynamic levels in two silicate glasses failed against redox potentials in melts: under 80% of pairs were in order, and changes were worse than predicting none. A melt compensates each charge and these cells don't, and the errors follow the defect's charge, by about 1 eV for each unit.", "definitions": "A level is the Fermi level at which two relaxed charges are equal in energy, whatever barrier lies between them. A vertical level keeps the atoms of its first charge, and has no attraction between electron and hole. Each method's edges are its own highest filled and lowest empty levels of the same cell with nothing added. They can be tail states, and they and the film's own traps can lie on the miscoordinated atoms that a fast quench leaves. U is the level at which a charge gains an electron less that at which it loses one. It is given only at sites where every carrier is on or beside the defect, so its mean needn't be the difference of the mean levels. A carrier counts as spread if under about half of it lies in a sphere of 15 atoms' volume. So small a cell can't hold a shallow, hydrogen-like state. A state with no unpaired electron is spin-restricted. Each method has its own state of each charge, which is the lowest that it found, except that one with a spread carrier has to be 0.7 eV lower to count, and one with a carrier trapped elsewhere 0.5 eV. Charges that weren't tried can be lower, as the film itself can trap further carriers. A bond is any contact within 0.45 Å of the covalent radii's sum that no third atom bridges at over 80°. Formation energies have the Fermi level at the method's own valence edge, and exchange atoms with O₂ molecules. They leave out what the glass itself gained, where undoing the defect shows a gain. That as first relaxed is of the vacancy where it was made, with no search. An atom's spin or share is that in its Voronoi cell.", "charges_tried": ["+2", "+1", "0", "−1", "−2"], "site": "2 of 6", "place_angstrom": [10.7, 7.27, 2.91], "bonds_of_the_O_that_was_there_in_r2scan": "Al at 1.72, Al at 1.79, Al at 1.84 Å", "the_host_cells_atoms_by_number_of_bonds_in_r2scan": {"Al": {"4": 33, "5": 14, "6": 1}, "N": {"4": 16}, "O": {"2": 1, "3": 46, "4": 1}}, "structure_before_relaxing_made_from_the_r2scan_host": {"lattice_angstrom": [[10.83, -0.021, -0.147], [-0.018, 10.621, 0.015], [-0.146, 0.015, 10.441]], "positions_angstrom": {"Al1": [10.69, 5.09, 6.1], "Al2": [5.33, 10.4, 3.78], "Al3": [3.83, 0.73, 1.38], "Al4": [0.95, 2.64, 6.53], "Al5": [10.08, 8.61, 6.7], "Al6": [8.13, 3.46, 7.27], "Al7": [7.91, 5.09, 4.01], "Al8": [6.47, 2.72, 2.48], "Al9": [2.58, 6.71, 5.22], "Al10": [0.28, -0.1, 8.35], "Al11": [0.52, 5.83, 0.44], "Al12": [1.4, 1.16, 0.45], "Al13": [2.4, 9.8, 6.02], "Al14": [5.52, 9.74, 6.76], "Al15": [6.26, 5.84, 8.37], "Al16": [10.57, 10.01, 4.4], "Al17": [7.61, 9.39, 5.25], "Al18": [5.13, 4.28, 5.08], "Al19": [6.81, 8.02, 2.64], "Al20": [9.78, 3.62, 1.84], "Al21": [5.9, 6.08, 0.78], "Al22": [2.0, 3.89, 9.03], "Al23": [5.61, 6.8, 5.37], "Al24": [7.56, 3.8, 10.16], "Al25": [9.07, 10.27, 0.11], "Al26": [6.55, 1.73, 5.51], "Al27": [9.34, 2.59, 4.32], "Al28": [3.84, 0.28, 8.81], "Al29": [3.45, 6.28, -0.08], "Al30": [4.07, 6.45, 3.14], "Al31": [4.03, 7.61, 7.81], "Al32": [8.48, 0.0, 2.88], "Al33": [1.47, 7.63, 7.89], "Al34": [8.14, 0.36, 7.85], "Al35": [9.42, 7.2, 4.07], "Al36": [9.36, 6.21, 8.26], "Al37": [2.45, 9.14, 3.05], "Al38": [1.61, 2.55, 3.37], "Al39": [6.6, 0.96, -0.03], "Al40": [2.16, 9.0, 0.1], "Al41": [8.26, 7.08, 0.03], "Al42": [3.68, 1.49, 5.9], "Al43": [1.11, 5.94, 3.24], "Al44": [5.14, 3.01, 8.13], "Al45": [5.31, 8.86, -0.07], "Al46": [10.78, 8.47, 1.59], "Al47": [10.2, 2.21, 9.25], "Al48": [3.98, 3.88, 2.24], "N49": [4.31, 5.56, 1.53], "N50": [4.08, 5.74, 4.91], "N51": [10.48, 0.5, 9.99], "N52": [4.77, 9.23, 8.45], "N53": [2.74, 0.24, 10.27], "N54": [6.61, 7.81, 0.82], "N55": [2.71, 8.03, 6.5], "N56": [2.49, 7.31, 3.38], "N57": [9.31, 8.7, 5.09], "N58": [7.06, 0.17, 6.4], "N59": [6.74, 4.03, 8.42], "N60": [4.36, 10.44, 5.41], "N61": [8.26, 3.55, 3.0], "N62": [5.06, 2.73, 6.18], "N63": [-0.16, 6.99, 7.38], "N64": [7.04, 9.61, 3.5], "O65": [1.22, 4.16, 7.43], "O66": [0.57, 9.86, 6.54], "O67": [7.95, 6.73, 3.15], "O68": [5.43, 3.91, 3.37], "O69": [5.04, 6.16, 9.61], "O70": [2.9, 0.61, 7.28], "O71": [1.05, 7.47, 0.61], "O72": [1.55, 9.93, 4.37], "O73": [9.31, 0.78, 4.34], "O74": [8.66, 2.04, 8.21], "O75": [3.65, 3.57, 8.73], "O76": [5.44, 7.45, 3.58], "O77": [5.31, 1.39, 8.89], "O78": [1.87, 5.15, 10.28], "O79": [1.11, 5.73, 5.05], "O80": [7.54, -0.07, 9.43], "O81": [1.16, 2.73, -0.46], "O82": [10.95, 5.01, 1.82], "O83": [4.59, 2.29, 1.76], "O84": [6.26, 1.41, 3.76], "O85": [10.7, 2.56, 2.94], "O86": [9.31, 8.52, 0.47], "O87": [3.93, 10.11, 2.73], "O88": [5.23, 6.51, 7.14], "O89": [6.66, 5.3, 5.25], "O90": [7.48, 5.35, 0.52], "O91": [7.72, 6.85, 8.64], "O92": [2.14, 1.5, 2.04], "O93": [9.98, 9.72, 2.68], "O94": [10.52, 3.32, 5.43], "O95": [9.37, 5.64, 4.89], "O96": [2.41, 4.09, 3.03], "O97": [6.35, 8.34, 5.93], "O98": [9.41, 3.28, 0.08], "O99": [9.66, 6.06, 9.97], "O100": [9.35, 4.68, 7.42], "O101": [9.41, 9.77, 7.85], "O102": [1.44, 9.54, 1.67], "O103": [2.12, 2.13, 5.17], "O104": [2.76, 6.8, 8.72], "O105": [6.78, 2.63, 0.64], "O106": [5.39, 10.5, 0.67], "O107": [8.13, 0.56, 1.3], "O108": [7.92, 2.83, 5.64], "O109": [3.71, 8.1, 0.36], "O110": [0.3, 1.59, 7.77], "O111": [1.25, 9.09, 8.89]}}, "gap_in_hse06_ev": 4.77, "gap_in_r2scan_ev": 3.84, "levels": [{"charges": "+2/+1", "above_valence_edge_in_hse06_ev": 4.03, "below_conduction_edge_in_hse06_ev": 0.74, "above_valence_edge_in_r2scan_ev": 3.28}, {"charges": "+1/0", "above_valence_edge_in_hse06_ev": 3.31, "below_conduction_edge_in_hse06_ev": 1.46, "above_valence_edge_in_r2scan_ev": 2.7}, {"charges": "0/−1", "above_valence_edge_in_hse06_ev": 5.54, "below_conduction_edge_in_hse06_ev": -0.78, "above_valence_edge_in_r2scan_ev": 4.77, "notes_on_hse06": ["Here it lies above the conduction edge, so charge −1 is at best metastable."]}, {"charges": "−1/−2", "above_valence_edge_in_hse06_ev": 4.68, "below_conduction_edge_in_hse06_ev": 0.09, "above_valence_edge_in_r2scan_ev": 4.05, "notes_on_hse06": ["Here neither charge is the lowest anywhere in the gap."]}, {"charges": "+2/0", "above_valence_edge_in_hse06_ev": 3.67, "below_conduction_edge_in_hse06_ev": 1.1, "above_valence_edge_in_r2scan_ev": 2.99}, {"charges": "0/−2", "above_valence_edge_in_hse06_ev": 5.11, "below_conduction_edge_in_hse06_ev": -0.35, "above_valence_edge_in_r2scan_ev": 4.41, "notes_on_hse06": ["Here it lies above the conduction edge, so charge −2 is at best metastable."]}], "vertical_levels": [{"from_charge": "+1", "to_charge": "+2", "above_valence_edge_in_hse06_ev": 1.11, "below_conduction_edge_in_hse06_ev": 3.66}, {"from_charge": "+1", "to_charge": "0", "above_valence_edge_in_hse06_ev": 4.67, "below_conduction_edge_in_hse06_ev": 0.09}, {"from_charge": "0", "to_charge": "+1", "above_valence_edge_in_hse06_ev": 1.73, "below_conduction_edge_in_hse06_ev": 3.03}, {"from_charge": "−1", "to_charge": "0", "above_valence_edge_in_hse06_ev": 2.75, "below_conduction_edge_in_hse06_ev": 2.02}, {"from_charge": "−1", "to_charge": "−2", "above_valence_edge_in_hse06_ev": 5.75, "below_conduction_edge_in_hse06_ev": -0.98, "notes_on_hse06": ["Here it lies within the conduction band."]}, {"from_charge": "−2", "to_charge": "−1", "above_valence_edge_in_hse06_ev": 3.58, "below_conduction_edge_in_hse06_ev": 1.19}], "u_by_charge_in_hse06_ev": {"+1": -0.72, "0": 2.23, "−1": -0.86}, "neutral_formation_energy_as_first_relaxed_in_hse06_ev": 6.16, "neutral_formation_energy_as_first_relaxed_in_r2scan_ev": 6.48, "states_in_hse06": [{"charge": "+2", "unpaired_electrons": 0, "lowest_of_the_charges_tried_at_fermi_levels": "below 3.67 eV", "formation_energy_in_hse06_ev": -1.47, "formation_energy_in_r2scan_ev": 0.21, "correction_included_in_hse06_ev": 0.46, "O_atoms_that_moved_over_1.2_angstrom_and_may_have_moved_the_defect": 1, "unpaired_electrons_tried_in_either_method": [0], "starts": {"HSE06": 1, "r²SCAN": 11}, "largest_force_ev_per_angstrom": 0.008, "relaxed_positions_of_atoms_that_moved_over_0.15_angstrom": {"Al11": [0.28, 4.82, 0.3], "Al12": [1.41, 1.35, 0.38], "Al20": [9.68, 3.49, 1.99], "Al22": [2.08, 4.14, 8.94], "Al37": [2.42, 9.01, 2.96], "Al40": [2.32, 9.24, -0.04], "Al46": [10.6, 8.51, 1.7], "N53": [2.74, 0.39, 10.22], "O71": [-0.19, 7.18, 2.96], "O78": [1.79, 5.31, 10.32], "O81": [1.01, 3.08, -0.45], "O82": [10.89, 4.8, 1.88], "O85": [10.65, 2.44, 3.02], "O98": [9.48, 3.42, 0.11], "O99": [9.86, 6.1, 10.03], "O102": [1.4, 9.03, 1.45]}}, {"charge": "+1", "unpaired_electrons": 1, "carriers": "on or beside the defect", "formation_energy_in_hse06_ev": 2.56, "formation_energy_in_r2scan_ev": 3.49, "correction_included_in_hse06_ev": 0.1, "O_atoms_that_moved_over_1.2_angstrom_and_may_have_moved_the_defect": 1, "atoms_with_most_spin": [{"atom": "Al11", "spin": 0.44, "from_where_the_vacancy_was_made_angstrom": 3.0, "bonds": "O at 1.73, O at 1.74, O at 1.76 Å"}, {"atom": "Al46", "spin": 0.11, "from_where_the_vacancy_was_made_angstrom": 1.7, "bonds": "O at 1.76, O at 1.76, O at 1.77, O at 1.79 Å"}], "unpaired_electrons_tried_in_either_method": [1], "starts": {"HSE06": 1, "r²SCAN": 22}, "largest_force_ev_per_angstrom": 0.024, "relaxed_positions_of_atoms_that_moved_over_0.15_angstrom": {"Al40": [2.32, 9.19, -0.01], "Al46": [10.64, 8.49, 1.68], "O71": [-0.17, 7.29, 3.09], "O102": [1.43, 9.15, 1.51]}}, {"charge": "0", "unpaired_electrons": 0, "carriers": "on or beside the defect", "lowest_of_the_charges_tried_at_fermi_levels": "above 3.67 eV", "formation_energy_in_hse06_ev": 5.87, "formation_energy_in_r2scan_ev": 6.19, "O_atoms_that_moved_over_1.2_angstrom_and_may_have_moved_the_defect": 1, "shortest_new_or_shortened_unbridged_contacts_between_the_films_cations": ["Al11–Al46 at 2.67 Å"], "other_minima": [{"uncorrected_energy_over_this_in_hse06_ev": 0.29, "unpaired_electrons": 0}], "unpaired_electrons_tried_in_either_method": [0, 2], "starts": {"HSE06": 2, "r²SCAN": 37}, "largest_force_ev_per_angstrom": 0.021, "relaxed_positions_of_atoms_that_moved_over_0.15_angstrom": {"Al11": [0.53, 6.05, 0.58], "Al40": [2.29, 9.16, 0.05], "O71": [-0.15, 7.4, 3.22], "O102": [1.44, 9.32, 1.59]}}, {"charge": "−1", "unpaired_electrons": 1, "carriers": "on or beside the defect", "formation_energy_in_hse06_ev": 11.41, "formation_energy_in_r2scan_ev": 10.96, "correction_included_in_hse06_ev": 0.25, "shortest_new_or_shortened_unbridged_contacts_between_the_films_cations": ["Al35–Al43 at 2.55 Å", "Al43–Al46 at 2.72 Å", "Al11–Al46 at 2.81 Å"], "atoms_with_most_spin": [{"atom": "Al46", "spin": 0.18, "from_where_the_vacancy_was_made_angstrom": 1.7, "bonds": "O at 1.79, O at 1.80, O at 1.83, Al at 2.73, Al at 2.81 Å"}, {"atom": "Al35", "spin": 0.17, "from_where_the_vacancy_was_made_angstrom": 1.7, "bonds": "O at 1.79, O at 1.81, N at 1.83, Al at 2.55 Å"}, {"atom": "Al11", "spin": 0.17, "from_where_the_vacancy_was_made_angstrom": 2.9, "bonds": "O at 1.78, O at 1.78, O at 1.80, O at 1.84, Al at 2.81 Å"}, {"atom": "Al43", "spin": 0.15, "from_where_the_vacancy_was_made_angstrom": 1.4, "bonds": "O at 1.85, O at 1.85, N at 1.92, Al at 2.55, Al at 2.73 Å"}], "other_minima": [{"uncorrected_energy_over_this_in_hse06_ev": -0.33, "unpaired_electrons": 1, "carriers": "some trapped elsewhere in the film"}], "unpaired_electrons_tried_in_either_method": [1], "starts": {"HSE06": 2, "r²SCAN": 37}, "largest_force_ev_per_angstrom": 0.014, "relaxed_positions_of_atoms_that_moved_over_0.15_angstrom": {"Al11": [0.57, 6.03, 0.54], "Al33": [1.38, 7.54, 8.29], "Al43": [0.8, 6.31, 3.27], "Al46": [10.68, 8.4, 1.68], "O66": [0.5, 9.95, 6.44], "O71": [1.2, 7.49, -0.26], "O96": [2.61, 3.86, 3.09], "O102": [1.4, 9.3, 1.58], "O104": [2.86, 6.63, 8.61], "O111": [1.43, 9.3, 8.68]}}, {"charge": "−2", "unpaired_electrons": 0, "carriers": "on or beside the defect", "formation_energy_in_hse06_ev": 16.09, "formation_energy_in_r2scan_ev": 15.01, "correction_included_in_hse06_ev": 0.92, "shortest_new_or_shortened_unbridged_contacts_between_the_films_cations": ["Al35–Al43 at 2.47 Å", "Al11–Al46 at 2.60 Å", "Al43–Al46 at 2.61 Å"], "unpaired_electrons_tried_in_either_method": [0], "starts": {"HSE06": 1, "r²SCAN": 34}, "largest_force_ev_per_angstrom": 0.031, "relaxed_positions_of_atoms_that_moved_over_0.15_angstrom": {"Al11": [0.56, 6.15, 0.64], "Al33": [1.41, 7.55, 8.25], "Al40": [2.17, 9.05, -0.04], "Al43": [0.73, 6.39, 3.24], "O66": [0.48, 9.93, 6.42], "O71": [1.22, 7.52, -0.36], "O93": [9.98, 9.59, 2.77], "O95": [9.26, 5.66, 5.04], "O96": [2.65, 3.83, 3.11], "O102": [1.4, 9.34, 1.55], "O104": [2.87, 6.61, 8.59], "O111": [1.46, 9.34, 8.64]}}]}